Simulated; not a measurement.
{"formula": "SrAlO(BO3)", "space_group": "Pccn", "property": "pair of antisites", "of": {"defect": "two of Al, B and Sr on each other's sites", "charge": 0}, "method": {"name": "r²SCAN supercell, relaxed in a fixed cell", "program": "dft", "known_error": "It wasn't checked against measurement; in our tests larger cells changed it by up to 0.52 eV, and may change it by more where the two atoms aren't neighbours or leave their sites."}, "notes": ["Only the neutral defect was calculated, though in a crystal with a gap a charged one may cost less.", "The remaining notes are on the crystal's structure and ground state.", "The gap in r²SCAN is typically 20 to 30% too narrow, by our tests."], "caution": "The crystal's structure or ground state is in some doubt; see the notes after the results.", "structure": {"cell": {"a": 8.894, "b": 14.256, "c": 5.799}, "sites": [["Sr", "8e", 0.081, 0.1508, 0.2102], ["Al", "8e", 0.2091, 0.5712, 0.6282], ["B", "8e", 0.0977, 0.0873, 0.7136], ["O", "8e", 0.0262, 0.5384, 0.7188], ["O", "8e", 0.1164, 0.1801, 0.7629], ["O", "8e", 0.1965, 0.6244, 0.3571], ["O", "8e", 0.2093, 0.0429, 0.5856]], "relaxed_in": "r²SCAN", "starting_structure": "a calculated one from the Materials Project"}, "values": {"energy_to_exchange_two_nearby_atoms_eV": null}, "ground_state": {"method": "r²SCAN", "program": "dft", "energy_above_hull_meV_per_atom": 70, "magnetic_order": "none"}, "notes_on_the_results": {"notes": ["Its energy isn't settled. Of the 53 atoms over 5.1 Å away, it moves 2 by more than the 0.5 Å that is allowed. The largest such move is O's 0.81 Å, so the supercell may be too small for it, or the crystal unstable. In a supercell of 112 atoms that repeats every 10.6 Å, the calculation gave 2.88 eV for the exchange of Al–Sr (3.62 Å). A lone swap's energy in this crystal may be very different, so nothing here counts as a value. A learned potential (PET-OMat) gave DFT its first guess. B–Sr (3.06 Å) doesn't count, since on relaxing one of the two atoms goes back to its own site.", "The remaining notes are on the crystal's structure and ground state.", "The crystal's relaxation moved far from the starting structure.", "Another structure of this formula, one from OQMD in space group Pccn too but with its atoms arranged differently, lies 69 meV per atom below the crystal."]}, "run_times": {"this_property": ["The learned potential PET-OMat, relaxations of a supercell with an antisite pair (112 atoms, 7 defect positions): 8.1 min on 16 vCPUs (AMD EPYC).", "r²SCAN relaxation in a fixed cell, 7 runs (112 atoms, 4 k-points): from 35 s (8 steps) to 2.2 min (28 steps) on 16 vCPUs (AMD EPYC), summing to 7.2 min.", "r²SCAN single point, 15 runs: from 16 s (56 atoms, 32 k-points) to 50 s (112 atoms, 16 k-points) on 16 vCPUs (AMD EPYC), summing to 8.6 min.", "r²SCAN single point (56 atoms, 8 k-points): 16 s on 4 vCPUs (AMD EPYC).", "Together these used 6.4 vCPU-hours.", "Its runs, timed or not, include those on the perfect crystal."]}}